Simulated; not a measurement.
{"formula": "La2CuSnO6", "space_group": "P2_1/m", "property": "magnetic ground state among collinear orders", "method": {"name": "r²SCAN", "program": "dft", "known_error": "On insulators without a U in our tests, it told rightly whether a magnet has a net moment or is an antiferromagnet in 124 of 135, missed measured ordered moments by 0.4 μB on average, and gave an order to 9 of 22 that really have none. Its competing phases and elements may have used one too. Put on one zero, their energies agreed within 0.13 meV per atom in nine of ten, but about one magnetic run in fifty ended in another state."}, "notes": ["The moments are spins alone, and a site's is that within a sphere whose radius is about 0.4 of its atom's shortest bond.", "A label such as Cu1 counts that element's sites, in the structure's order.", "The values with spin–orbit coupling rest on a further run, with no atom moved and the spins started along c. All the others leave it out."], "caution": "Some of these results are doubtful; see the notes after them.", "values": {"magnetic_order": "antiferromagnetic", "kind_of_order_is_decided_in_this_method": true, "net_moment_μB_per_formula_unit": 0.0, "site_moments_μB": {"Cu1": [0.53, -0.53], "Cu2": [0.53, -0.53]}, "with_spin_orbit": {"sizes_of_spin_moments_μB": {"Cu": 0.53}}, "without_it_on_the_same_k_points": {"sizes_of_spin_moments_μB": {"Cu": 0.53}}, "list_of_orders": [{"order": "spins opposed in all of the Cu1–Cu1 pairs at 3.90 Å, all of the Cu1–Cu2 pairs at 3.90 Å, all of the Cu2–Cu2 pairs at 3.90 Å and all of the Cu1–Cu1 pairs at 8.59 Å", "energy_meV_per_magnetic_atom": -101}, {"order": "the ground state's order (spins opposed in all of the Cu1–Cu1 pairs at 3.90 Å, all of the Cu1–Cu2 pairs at 3.90 Å, all of the Cu2–Cu2 pairs at 3.90 Å and none of the Cu1–Cu1 pairs at 8.59 Å)", "energy_meV_per_magnetic_atom": -100}, {"order": "spins opposed in all of the Cu1–Cu1 pairs at 3.90 Å, half of the Cu1–Cu2 pairs at 3.90 Å, all of the Cu2–Cu2 pairs at 3.90 Å and all of the Cu1–Cu1 pairs at 8.59 Å", "energy_meV_per_magnetic_atom": -64}, {"order": "parallel spins (0.5 μB on only half of the Cu)", "energy_meV_per_magnetic_atom": 0}]}, "structure": {"cell": {"a": 7.792, "b": 7.794, "c": 8.599, "beta": 91.35}, "sites": [["La", "2e", 0.21, 0.25, 0.2434], ["La", "2e", 0.229, 0.25, 0.8041], ["La", "2e", 0.7184, 0.25, 0.7885], ["La", "2e", 0.7205, 0.25, 0.2268], ["Cu", "2a", 0, 0, 0], ["Cu", "2b", 0.5, 0, 0], ["Sn", "2c", 0, 0, 0.5], ["Sn", "2d", 0.5, 0, 0.5], ["O", "2e", 0.0753, 0.25, 0.5423], ["O", "2e", 0.4766, 0.25, 0.4164], ["O", "2e", 0.5288, 0.25, 0.0101], ["O", "2e", 0.9663, 0.25, 0.9731], ["O", "4f", 0.0509, 0.5524, 0.7285], ["O", "4f", 0.2485, 0.543, 0.4255], ["O", "4f", 0.2503, 0.0329, 0.0377], ["O", "4f", 0.4415, 0.0517, 0.725]], "relaxed_in": "r²SCAN", "starting_structure": "a calculated one from the Materials Project"}, "ground_state": {"method": "r²SCAN", "program": "dft", "energy_above_hull_meV_per_atom": 19}, "notes_on_the_results": {"notes": ["By their coarse meshes of k-points, the list's energies can be several meV off.", "Spins are opposed in all of the Cu1–Cu2 pairs at 3.90 Å and in all of the Cu1–Cu1 pairs at 3.90 Å. The spins form alternating (110) layers, 2.8 Å apart. The pairs that O bridges at over 140° are Cu–O–Cu at 3.90 Å (156 to 166°), all opposed.", "This is the lowest state found from 26 collinear starts. The list's distances and energies, per Cu, are from rougher runs with fewer k-points, on the structure relaxed from parallel spins. With the two compared states relaxed and with the full k-points, this state lies 106 meV per Cu below parallel spins. The order that is lowest in the list has no final run to set against this one, so the pattern of the opposed spins is in doubt. The list leaves out further states, from −64 up. In the list, the state at 0 is a metal.", "Without a U, the gap in r²SCAN of a compound with moments on an open d shell can be several times too narrow."]}}